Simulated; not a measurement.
{"formula": "NiCo2Se4", "space_group": "C2/m", "property": "vacancy", "of": {"defect": "Co vacancy", "ends_as": "Ni on Co's site, 4.4 Å from a vacancy of Ni", "charge": 0}, "method": {"name": "r²SCAN supercell, relaxed in a fixed cell", "program": "dft", "known_error": "In 25 pure metals the vacancy's energy was 0.3 eV from the measured one on average and up to 1.1 eV off; no alloy or metallic compound was checked, and of magnetic compounds only two oxides, whose O vacancies were 0.3 and 0.9 eV too high."}, "notes": ["It is in an antiferromagnetic supercell of 56 atoms that repeats every 9.4 Å.", "In the compound the chemical potential of Co is at most its element's, and wherever it is lower, the vacancy costs less by as much.", "The remaining notes are on the crystal's structure and ground state.", "A real form can lie above another if it is made at high pressure or temperature. DFT can also misrank two forms, as r²SCAN puts rutile above anatase, and hcp Co above bcc.", "Without a U, r²SCAN can turn an insulating sulfide or selenide with moments into a metal, as r²SCAN did GaV₄S₈ in our tests, though most such metals had no gap in HSE06 either.", "r²SCAN can give a metal moments that are too large, or that the real one lacks, and can choose the wrong order."], "structure": {"cell": {"a": 12.304, "b": 3.555, "c": 6.125, "beta": 119.36}, "sites": [["Ni", "2a", 0, 0, 0], ["Co", "4i", 0.2584, 0, 0.2725], ["Se", "4i", 0.1307, 0, 0.4616], ["Se", "4i", 0.364, 0, 0.0274]], "relaxed_in": "r²SCAN", "starting_structure": "a calculated one from the Materials Project"}, "values": {"formation_energy_with_its_atom_put_in_its_element_eV": 0.16, "the_same_with_no_atom_moved_eV": 1.44, "element_as": "ferromagnetic fcc Co (space group Fm-3m, lower in r²SCAN than its usual form)", "change_of_net_moment_muB": 1.6}, "ground_state": {"method": "r²SCAN", "program": "dft", "energy_above_hull_meV_per_atom": 53, "magnetic_order": "antiferromagnetic"}, "notes_on_the_results": {"notes": ["Relaxing moves the nearest atoms: 6 Se by 0.03 Å outwards on average; 1 Ni by 0.03 Å inwards. One Ni atom moves into the empty site and leaves its own, so the defect is an antisite, 4.4 Å from a vacancy of Ni. The distances that shorten by 0.4 Å or more, to under 3.6 Å, are 2 Ni–Se from 5.63 to 2.42 Å, 1 Ni–Se from 4.32 to 2.39 Å, 1 Ni–Se from 6.66 to 2.40 Å, 1 Ni–Se from 4.40 to 2.50 Å, 1 Ni–Ni from 6.40 to 2.73 Å, 1 Co–Ni from 6.62 to 3.41 Å and 2 more, which may include new bonds.", "A learned potential (PET-OMat) gave DFT its first guess, and found no other low minimum by pushing the atoms around this vacancy. The potential also relaxed nearby atoms of other elements into the empty site. Only its lowest result was a further starting structure for DFT, with one Ni moved in from 4.4 Å away, though the nearest Ni lies at 2.8 Å. That led to the lowest form. No run began with a new bond between the anions around the site that the Ni left, which might lower the form with the moved Ni. A form with the site still empty could persist behind a barrier, which wasn't calculated. Such a search can miss a still lower form. Also relaxed: the same site from its first guess, 0.85 eV higher (its largest move is Se's 0.26 Å).", "The remaining notes are on the crystal's structure and ground state.", "The crystal lies 53 meV per atom above another structure of this formula, one built by analogy with a form of NiCo₂S₄, in space group Fd-3m."]}, "run_times": {"this_property": ["The learned potential PET-OMat, relaxations of a supercell with a vacancy (55 atoms, 1 defect position): 28 s on 16 vCPUs (Intel Xeon).", "r²SCAN relaxation in a fixed cell (55 atoms, 24 k-points, spin-polarised, 5 steps): 3.8 min on 16 vCPUs (Intel Xeon).", "r²SCAN single point, 4 runs (spin-polarised): from 17 s (14 atoms, 96 k-points) to 11 min (55 atoms, 144 k-points) on 16 vCPUs (Intel Xeon), summing to 14 min.", "r²SCAN relaxation in a fixed cell, 2 runs (24 k-points, spin-polarised): 5.5 min (55 atoms, 4 steps) and 9.1 min (56 atoms, 5 steps) on 16 vCPUs (Intel Xeon).", "r²SCAN single point, 2 runs (55 atoms, 24 k-points, spin-polarised): 2.6 to 5.0 min each on 16 vCPUs (Intel Xeon).", "r²SCAN single point (55 atoms, 144 k-points, spin-polarised): 19 min on 32 vCPUs (Intel Xeon).", "Together these used 21 vCPU-hours.", "Its runs, timed or not, include those on the perfect crystal, but not any shared ones behind its element's energy.", "Besides those, the learned potential PET-OMat, relaxations with an atom of another element moved into the empty site: 5 min on 16 vCPUs (AMD EPYC), for 64 vacancies at once."]}}